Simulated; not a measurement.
{"formula": "Sr2Ir4InGe3", "space_group": "P-4m2", "property": "orbital make-up of the electronic states", "method": {"name": "r²SCAN, with Löwdin's projections of the states", "program": "our DFT code", "known_error": "In our tests on 61 crystals, our DFT code and VASP agreed within 0.05 eV on a centre and 1 point on a share nine times in ten, but another choice of orbitals often changes a share by 10 to 60% of itself, and typically moves a centre by 0.1 eV, or by 0.3 for an early metal's d and 0.7 for a metal's p."}, "notes": ["Our DFT code projects the states on free atoms' orbitals, made orthogonal by Löwdin's method, and our own script averages over energy, so counts and shares are approximate.", "A shell's centre is the mean energy of the middle 80% of its filled states, over all its element's atoms, and its marks are the means around their 10% and 90% points. Its count includes its share of the bonds, so a formally empty shell has one too.", "Energies are from the Fermi level, and states are counted down to −12 eV, or −17 for In 5s, In 5p, Ge 4s and Ge 4p. A shell may have gaps between its marks, so its centre is a mean and needn't be a level. Weight in a distant band can pull a mark far out, and the centre too.", "Densities of states are of both spins, and are converged to about 5%, except beside narrow peaks and in dips. Those at the Fermi level are averaged over about 0.1 eV, so beside a steep edge they take in its tail.", "The rest of the states lies in shells that aren't named, such as most elements' outer s, or in no orbital, as between the atoms. Most metals' empty p shells aren't projected on, so their neighbours' counts and shares take in part of that weight.", "The empty d shell of Sr is projected on for the shares, and not for the counts.", "The d shell of Sr is wide enough to take in part of the neighbours' states, so its weight at the Fermi level can be too high.", "These states are calculated without spin–orbit coupling, which would split In 5p and Ir 5d."], "structure": {"cell": {"a": 4.298, "c": 10.553}, "sites": [["Sr", "2g", 0, 0.5, 0.2438], ["Ir", "1a", 0, 0, 0], ["Ir", "1b", 0.5, 0.5, 0], ["Ir", "2g", 0, 0.5, 0.6423], ["In", "1c", 0.5, 0.5, 0.5], ["Ge", "1d", 0, 0, 0.5], ["Ge", "2g", 0, 0.5, 0.8784]], "relaxed_in": "r²SCAN", "starting_structure": "a calculated one from the Alexandria database"}, "values": {"filled_shells": {"Ir 5d": {"electrons_per_atom": 8.3, "centre_eV": -2.78, "lower_mark_eV": -5.0, "upper_mark_eV": -1.3}, "In 5s": {"electrons_per_atom": 1.2, "centre_eV": -6.24, "lower_mark_eV": -9.2, "upper_mark_eV": -1.9}, "In 5p": {"electrons_per_atom": 2.0, "centre_eV": -3.94, "lower_mark_eV": -9.2, "upper_mark_eV": -0.8}, "Ge 4s": {"electrons_per_atom": 1.5, "centre_eV": -9.41, "lower_mark_eV": -10.7, "upper_mark_eV": -3.8}, "Ge 4p": {"electrons_per_atom": 2.9, "centre_eV": -3.99, "lower_mark_eV": -6.1, "upper_mark_eV": -1.1}}, "states_at_the_fermi_level_per_eV_per_atom": 0.4, "mean_states_per_eV_per_atom_in_ranges_from_the_fermi_level": {"−1.5 to 0 eV": 0.44, "−0.3 to 0 eV": 0.37, "0 to 0.3 eV": 0.43, "0 to 1.5 eV": 0.48}, "shares_at_the_fermi_level_percent": {"Ir 5d": 40, "Ge 4p": 21, "Sr 4d": 15, "In 5p": 8, "Ge 4s": 5, "In 5s": 2, "the rest": 9}, "states_at_the_fermi_level_per_eV_per_atom_of_its_element": {"Sr 4d": 0.31, "Ir 5d": 0.41, "In 5s": 0.075, "In 5p": 0.32, "Ge 4s": 0.061, "Ge 4p": 0.28}}, "ground_state": {"method": "r²SCAN", "program": "our DFT code", "energy_above_hull_meV_per_atom": 52, "magnetic_order": "none"}, "notes_on_the_results": {"notes": ["Within 1.5 eV of the Fermi level the density of states, per eV and atom and averaged over about 0.1 eV, is highest (0.86) at −1.45 eV. Within 1.5 eV of the Fermi level it is lowest (0.33) at −0.40 eV."]}, "run_times": {"this_property": ["Our DFT code, r²SCAN single point with density of states, 2 runs (10 atoms, 256 k-points, 1,575-point k-mesh for the density of states): 31 to 36 s each on 16 vCPUs (AMD EPYC).", "Of these, the runs added for the analysis of the shells (methods run: r²SCAN) used 8.3 vCPU-minutes.", "Of these, the runs added for the analysis of the Fermi level (methods run: r²SCAN) used 9.6 vCPU-minutes.", "A calculation may also rest on runs that weren't added for it."]}}